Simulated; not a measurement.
{"formula": "Zr2Co4P3", "space_group": "P-62m", "property": "pair of antisites", "of": {"defect": "Co and Zr on each other's sites", "charge": 0}, "method": {"name": "r²SCAN supercell, relaxed in a fixed cell", "program": "dft", "known_error": "It wasn't checked against measurement; in our tests larger cells changed it by up to 0.52 eV, and may change it by more where the two atoms aren't neighbours or leave their sites."}, "notes": ["An element's sites are numbered in the order in which the structure lists them.", "The remaining notes are on the crystal's structure and ground state.", "r²SCAN can give a metal moments that are too large, or that the real one lacks, and can choose the wrong order."], "caution": "The crystal's structure or ground state is in some doubt; see the notes after the results.", "values": {"energy_to_exchange_two_nearby_atoms_eV": null}, "structure": {"cell": {"a": 12.015, "c": 3.653}, "sites": [["Zr", "2c", "1/3", "2/3", 0], ["Zr", "3f", 0.4423, 0, 0], ["Zr", "3g", 0.8242, 0, 0.5], ["Co", "1a", 0, 0, 0], ["Co", "3g", 0.2772, 0, 0.5], ["Co", "6j", 0.1805, 0.373, 0], ["Co", "6k", 0.1261, 0.6439, 0.5], ["P", "3f", 0.1759, 0, 0], ["P", "3f", 0.6541, 0, 0], ["P", "6k", 0.1743, 0.4807, 0.5]], "relaxed_in": "r²SCAN", "starting_structure": "a calculated one from the Materials Project"}, "ground_state": {"method": "r²SCAN", "program": "dft", "energy_above_hull_meV_per_atom": 0, "magnetic_order": "ferromagnetic", "kind_of_order_is_decided_in_this_method": false}, "notes_on_the_results": {"notes": ["Its energy isn't settled. It changes the moments of atoms over 5.1 Å away by up to 0.6 μB, so the supercell has left the crystal's magnetic state. In a supercell of 108 atoms that repeats every 11.0 Å, the calculation gave 3.43 eV for the exchange of Co4–Zr2 (2.80 Å). The swap is set against the supercell relaxed without it, which lies 0.03 eV under the undistorted crystal. The cell's net moment changed by +4.05 μB. A lone swap's energy in this crystal may be very different, so nothing here counts as a value. A learned potential (PET-OMat) gave DFT its first guess. Co1–Zr3 (2.79 Å) and Co2–Zr3 (2.92 Å) don't count, since on relaxing one of the two atoms goes back to its own site.", "The remaining notes are on the crystal's structure and ground state.", "The magnetic order is undecided, since the lowest states are too close to rank with confidence."]}, "run_times": {"this_property": ["The learned potential PET-OMat, relaxations of a supercell with an antisite pair, 2 runs (108 atoms): 68 s (2 defect positions) and 79 s (13 defect positions) on 16 vCPUs (AMD EPYC).", "r²SCAN relaxation in a fixed cell, 9 runs (108 atoms, 3×3×3 k-mesh, spin-polarised): from 7.8 min (5 steps) to 31 min (23 steps) on 16 vCPUs (AMD EPYC), summing to 2.8 h.", "r²SCAN single point, 17 runs (spin-polarised): from 43 s (36 atoms, 81 k-points) to 8.6 min (108 atoms, 3×3×3 k-mesh) on 16 vCPUs (AMD EPYC), summing to 91 min.", "r²SCAN single point, 3 runs (108 atoms, 150 k-points, spin-polarised): 20 to 29 min each on 32 vCPUs, summing to 75 min.", "Together these used 109 vCPU-hours.", "Its runs, timed or not, include those on the perfect crystal."]}}